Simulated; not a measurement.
{"material": "amorphous SiO₂/largely crystalline HfO₂ with an oxide layer of 50% Pm and 50% Sm, at 10.9×10¹⁴ cations/cm²", "family": "thinner and thicker dipole layers between amorphous silica and largely crystalline hafnia", "design": {"dopant": "Pm", "codopant": "Sm", "share": 50, "cations": 12}, "added_cations_1e14_per_cm2": {"Pm": 5.44, "Sm": 5.44}, "method": "Learned potentials made this structure. NEP89 quenched the two films, and PET-MAD relaxed them, and then, with every mass set to 25 u, melted the middle of the stack at 5000 K, held it at 3200 K for 4.5 ps, cooled it to 1400 K in 9 ps and then to 100 K, and relaxed it. r²SCAN in our DFT code at 500 eV (PAW, Γ point, dipole correction) then relaxed it for up to 12 steps, towards 0.12 eV/Å. Atoms tagged 0 stayed where the potentials put them, and those tagged 2 moved as one body. The undoped stacks' and crystalline oxides' values were calculated beforehand in our DFT code, with the same PAW files. A threshold shift is the vacuum step of a blank, which is the same stack with a layer of HfO₂, less this stack's. The learned potential is poor for open 4f shells, so it melted La in place of Pm, and only the DFT relaxation tells the two apart. There Pm is trivalent, with its 4f electrons held in the core, so their levels are left out of the gap. The learned potential is poor for open 4f shells, so it melted Y in place of Sm, and only the DFT relaxation tells the two apart. There Sm is trivalent, with its 4f electrons held in the core, so their levels are left out of the gap. The blank's layer has as many cations as this one. What HSE06 adds to the blank is taken from a blank with eight. No cell was tested for whether bonds still join the silica to the hafnia.", "check_against_measurements": "At this dose the method failed its check. With La, Al and Y, mean shifts from the blank were 0.37 V off, where predicting no shift gives 0.29, though the three came out in the measured order. From the stack with no layer, which wasn't the check's zero, they were 0.20 V off. The measured values were interpolated or scaled from other doses, and the other elements and quantities are unchecked at this one. No measured shift was compared for Pm. No measured shift was compared for Sm.", "limits": "There is no silicon channel, gate metal or fixed charge, and the layer was put at the interface by hand. The potentials have no explicit long-range electrostatics. PET-MAD's energies favour large dipoles more than r²SCAN's do, so it probably exaggerates differences between layers. The slab's free faces can set its gap. The melt's height is fixed by an assumed volume for each oxide, which the added thickness mostly repeats.", "note": "This is one small glass. Its step scatters from glass to glass by 0.6 to 1.2 V, depending on the layer, so only the mean of many is a prediction. A state's shares are as our DFT code divides it among the atoms, and another division would give other shares.", "caution": "Some of these results are doubtful; see the notes after them.", "zero_of_the_shifts": "The blank only adds HfO₂ to HfO₂, which should shift nothing, yet its vacuum step lies 0.41 ± 0.05 V from that of the stack with no layer, for an unknown cause. So the zero of these shifts is unsure by about that much, and those from the blank were mostly more negative than the measured ones.", "threshold_shift_of_all_cells_V": {"mean": -0.766, "standard_error": 0.071, "cells": 128, "mean_from_the_stack_with_no_layer": -0.356}, "r2SCAN": {"vacuum_step_hafnia_less_silica_eV": -1.677, "slab_gap_eV": 3.381, "highest_filled_state_shares": {"O": 0.94, "Si": 0.04, "Hf": 0.0, "Pm": 0.02, "Sm": 0.0}, "lowest_empty_state_shares": {"O": 0.5, "Si": 0.5, "Hf": 0.0, "Pm": 0.0, "Sm": 0.0}, "threshold_shift_V": -0.201, "largest_force_left_eV_per_angstrom": 0.947, "dopants": {"Pm": {"effective_coordination_number": 5.63, "oxygen_bond_angstrom": 2.377, "share_of_its_oxygens_on_Si": 0.45, "share_of_its_oxygens_on_Hf": 0.55}, "Sm": {"effective_coordination_number": 5.69, "oxygen_bond_angstrom": 2.363, "share_of_its_oxygens_on_Si": 0.33, "share_of_its_oxygens_on_Hf": 0.63}}, "Si_O_Si_bridges": 39, "oxygens_on_one_Si": 17, "O_O_bonds": 0}, "structure_from_the_learned_potentials": {"cell_angstrom": [10.5, 10.5, 31.0], "elements": "O O O O O O Si O O O O Si O Si O O O O O O Si Si O O O Si O O Si Si O O Si O O O Si Si O O O Si O Si O Si O O O O O Si Si Si O O Si Si O Si O Si O Si O O O Si O O O Si O O O Hf O O O Hf Hf Hf O O O Hf Hf O O O O O O O O O O O Hf O O Hf O Hf O Hf O O Hf Hf O O Hf O O Hf Hf Hf O O O O O Hf Hf Hf O O O O O O Hf O O O Hf Hf O O Hf Hf O O Pm Pm O Pm Sm O Pm Pm O O O O Sm O O Sm Sm O O Sm Pm O O O O O O O O Sm", "tags": "100011010110110101000100011010111101001101001011100110001101101100100010121122221211212212122221111112212112212121122112222121111212211211122212111111111111111111111111111111", "positions_angstrom": [[0.367, 7.306, 13.731], [0.661, 9.747, 8.39], [6.392, 0.08, 6.125], [7.056, 6.276, 8.015], [7.407, 8.611, 10.796], [6.731, 4.378, 9.99], [3.548, 4.322, 8.637], [3.311, 9.37, 12.323], [1.014, 5.761, 5.767], [2.161, 8.515, 10.114], [9.648, 2.582, 13.767], [2.032, 4.522, 6.066], [3.254, 6.831, 11.844], [6.113, 9.302, 10.095], [0.21, 8.219, 6.272], [8.686, 2.086, 9.666], [8.786, 9.761, 7.115], [3.653, 5.313, 9.881], [6.623, 9.384, 8.54], [3.448, 2.837, 9.284], [7.683, 5.137, 8.946], [3.922, 6.115, 15.696], [4.848, 4.446, 7.668], [6.923, 8.059, 6.19], [3.56, 4.6, 5.414], [10.147, 6.478, 9.687], [5.363, 5.248, 12.008], [0.083, 6.417, 8.179], [1.655, 10.006, 9.678], [8.781, 2.547, 8.14], [5.335, 6.018, 16.654], [2.974, 4.16, 12.255], [3.409, 8.301, 11.16], [7.994, 4.019, 17.684], [0.452, 0.403, 6.012], [0.89, 0.379, 10.748], [10.4, 6.648, 6.569], [6.131, 1.59, 6.693], [0.323, 6.823, 11.052], [10.102, 4.947, 12.726], [1.228, 3.154, 5.617], [10.283, 8.092, 15.084], [7.602, 1.926, 7.252], [0.953, 1.858, 6.578], [8.532, 7.043, 12.554], [5.069, 4.354, 6.061], [8.718, 5.917, 9.953], [4.804, 8.374, 10.285], [7.302, 1.02, 12.942], [2.431, 1.623, 7.188], [10.278, 2.245, 7.632], [7.984, 8.619, 12.319], [5.859, 1.133, 12.237], [3.51, 1.493, 8.38], [5.62, 2.829, 5.741], [5.017, 1.381, 7.846], [8.996, 4.028, 13.533], [6.392, 4.075, 11.554], [8.871, 6.285, 6.082], [3.755, 5.339, 11.53], [9.224, 9.598, 12.414], [7.275, 6.494, 6.424], [7.699, 4.023, 12.511], [10.086, 6.546, 12.568], [2.263, 4.556, 7.678], [8.531, 4.134, 8.008], [5.823, 0.219, 10.874], [10.399, 9.663, 6.945], [6.222, 5.468, 5.669], [3.064, 0.186, 9.189], [5.588, 2.683, 11.73], [7.186, 9.444, 7.004], [10.039, 1.912, 19.417], [4.214, 10.114, 25.573], [4.139, 6.415, 21.941], [9.106, 8.469, 21.585], [9.451, 2.467, 23.572], [7.711, 7.674, 25.528], [7.717, 10.116, 25.576], [5.962, 3.715, 25.156], [6.239, 3.241, 21.388], [7.713, 1.056, 24.051], [7.388, 10.408, 19.115], [7.437, 1.196, 21.905], [4.212, 2.421, 25.523], [0.776, 10.449, 19.227], [4.217, 6.301, 24.05], [9.464, 10.437, 23.762], [2.824, 6.762, 16.733], [4.211, 4.864, 25.581], [0.767, 1.433, 21.982], [2.457, 2.461, 23.571], [0.717, 4.861, 25.586], [9.459, 7.715, 23.57], [5.966, 10.438, 23.759], [7.843, 6.484, 21.944], [8.322, 3.513, 21.099], [0.152, 5.24, 18.463], [3.433, 5.026, 20.504], [9.574, 10.238, 20.795], [3.362, 4.326, 18.662], [5.966, 8.966, 25.148], [5.96, 2.464, 23.568], [2.604, 7.997, 21.452], [7.712, 4.866, 25.585], [9.352, 1.704, 21.387], [3.681, 4.604, 15.198], [0.707, 2.419, 25.526], [9.461, 3.716, 25.16], [6.028, 7.178, 21.246], [5.965, 5.185, 23.766], [6.448, 7.591, 19.316], [7.714, 6.304, 24.056], [4.146, 3.501, 21.638], [7.193, 8.984, 21.444], [2.468, 8.963, 25.148], [0.718, 6.298, 24.053], [5.784, 10.461, 20.679], [2.44, 1.435, 19.577], [2.473, 7.71, 23.564], [7.706, 2.422, 25.528], [4.221, 7.672, 25.521], [9.465, 5.189, 23.773], [2.64, 2.125, 21.443], [4.214, 1.052, 24.048], [3.458, 0.634, 17.648], [0.715, 6.752, 21.935], [2.279, 9.318, 18.268], [1.682, 3.906, 20.719], [0.722, 7.669, 25.52], [1.396, 1.154, 17.391], [2.465, 5.183, 23.763], [9.465, 8.967, 25.153], [5.7, 5.044, 20.369], [8.551, 4.88, 14.872], [0.715, 10.11, 25.579], [9.539, 4.86, 16.745], [8.037, 8.707, 18.456], [4.327, 0.956, 21.85], [2.462, 10.435, 23.76], [0.713, 1.051, 24.053], [2.463, 3.714, 25.156], [0.188, 3.356, 16.486], [5.966, 7.713, 23.564], [6.878, 10.455, 15.065], [9.829, 5.307, 20.734], [2.069, 1.318, 14.431], [6.847, 6.934, 14.812], [1.412, 3.227, 18.417], [4.57, 8.766, 21.103], [9.482, 1.212, 11.608], [5.451, 3.99, 17.825], [4.789, 0.975, 13.486], [0.838, 9.313, 15.302], [10.021, 9.284, 18.139], [4.442, 2.182, 16.947], [0.168, 1.259, 15.521], [4.431, 7.294, 14.699], [8.749, 8.535, 15.001], [3.469, 2.862, 13.872], [8.116, 1.841, 18.288], [1.457, 9.385, 20.809], [8.465, 1.038, 16.348], [2.965, 9.759, 14.328], [4.631, 8.153, 17.853], [6.874, 8.537, 16.816], [6.141, 2.225, 19.74], [2.593, 6.826, 19.806], [10.266, 6.876, 16.275], [9.232, 7.507, 19.861], [4.776, 10.357, 18.956], [6.722, 8.737, 13.355], [4.206, 9.939, 16.197], [1.153, 7.415, 17.99]]}, "structure_after_r2SCAN": {"cell_angstrom": [10.5, 10.5, 31.0], "elements": "O O O O O O Si O O O O Si O Si O O O O O O Si Si O O O Si O O Si Si O O Si O O O Si Si O O O Si O Si O Si O O O O O Si Si Si O O Si Si O Si O Si O Si O O O Si O O O Si O O O Hf O O O Hf Hf Hf O O O Hf Hf O O O O O O O O O O O Hf O O Hf O Hf O Hf O O Hf Hf O O Hf O O Hf Hf Hf O O O O O Hf Hf Hf O O O O O O Hf O O O Hf Hf O O Hf Hf O O Pm Pm O Pm Sm O Pm Pm O O O O Sm O O Sm Sm O O Sm Pm O O O O O O O O Sm", "tags": "100011010110110101000100011010111101001101001011100110001101101100100010121122221211212212122221111112212112212121122112222121111212211211122212111111111111111111111111111111", "positions_angstrom": [[0.516, 7.51, 13.613], [0.661, 9.747, 8.39], [6.392, 0.08, 6.125], [7.056, 6.276, 8.015], [7.121, 8.265, 10.822], [6.713, 4.337, 9.926], [3.548, 4.322, 8.637], [3.444, 9.462, 11.997], [1.014, 5.761, 5.767], [2.086, 8.482, 10.024], [9.775, 2.654, 13.511], [2.032, 4.522, 6.066], [3.274, 6.866, 11.804], [6.04, 9.168, 10.028], [0.21, 8.219, 6.272], [8.708, 2.114, 9.676], [8.786, 9.761, 7.115], [3.641, 5.306, 9.885], [6.623, 9.384, 8.54], [3.448, 2.837, 9.284], [7.683, 5.137, 8.946], [4.391, 6.246, 15.525], [4.848, 4.446, 7.668], [6.923, 8.059, 6.19], [3.56, 4.6, 5.414], [10.152, 6.48, 9.673], [5.383, 5.218, 11.95], [0.083, 6.417, 8.179], [1.654, 10.017, 9.662], [8.781, 2.547, 8.14], [5.786, 6.239, 16.486], [3.023, 4.202, 12.315], [3.392, 8.263, 10.967], [8.329, 4.42, 17.5], [0.452, 0.403, 6.012], [0.986, 0.451, 10.738], [10.4, 6.648, 6.569], [6.131, 1.59, 6.693], [0.34, 6.91, 11.002], [10.223, 5.085, 12.705], [1.228, 3.154, 5.617], [10.579, 8.445, 14.914], [7.602, 1.926, 7.252], [0.953, 1.858, 6.578], [8.642, 7.157, 12.615], [5.069, 4.354, 6.061], [8.737, 5.901, 9.96], [4.697, 8.296, 9.989], [7.509, 1.08, 12.739], [2.431, 1.623, 7.188], [10.278, 2.245, 7.632], [8.008, 8.639, 12.097], [6.047, 1.077, 12.091], [3.51, 1.493, 8.38], [5.62, 2.829, 5.741], [5.017, 1.381, 7.846], [9.087, 4.093, 13.387], [6.425, 4.069, 11.496], [8.871, 6.285, 6.082], [3.77, 5.354, 11.532], [9.198, 9.543, 11.704], [7.275, 6.494, 6.424], [7.772, 4.095, 12.392], [10.196, 6.674, 12.518], [2.263, 4.556, 7.678], [8.531, 4.134, 8.008], [5.894, 0.103, 10.801], [10.399, 9.663, 6.945], [6.222, 5.468, 5.669], [3.064, 0.186, 9.189], [5.655, 2.641, 11.683], [7.186, 9.444, 7.004], [10.849, 2.41, 19.065], [4.961, 10.476, 25.075], [4.844, 6.77, 21.481], [9.923, 8.93, 21.063], [10.198, 2.83, 23.074], [8.457, 8.036, 25.03], [8.463, 10.479, 25.078], [6.708, 4.077, 24.658], [6.952, 3.602, 20.927], [8.46, 1.419, 23.552], [7.929, 10.627, 18.674], [8.154, 1.633, 21.405], [4.959, 2.783, 25.025], [1.37, 10.906, 18.921], [4.964, 6.664, 23.552], [10.21, 10.8, 23.264], [3.289, 6.981, 16.448], [4.958, 5.227, 25.083], [1.532, 1.722, 21.471], [3.204, 2.823, 23.072], [1.464, 5.223, 25.087], [10.205, 8.077, 23.072], [6.712, 10.8, 23.26], [8.644, 6.844, 21.434], [9.044, 3.938, 20.612], [0.625, 5.584, 18.031], [4.247, 5.366, 20.007], [10.138, 10.773, 20.296], [4.235, 4.447, 18.258], [6.713, 9.328, 24.65], [6.706, 2.827, 23.069], [3.256, 8.284, 20.934], [8.458, 5.228, 25.087], [10.089, 2.181, 20.972], [4.136, 4.681, 15.221], [1.454, 2.781, 25.028], [10.207, 4.078, 24.662], [6.789, 7.509, 20.802], [6.712, 5.548, 23.268], [7.13, 7.933, 18.875], [8.46, 6.667, 23.557], [4.889, 3.87, 21.216], [7.931, 9.352, 20.999], [3.214, 9.325, 24.65], [1.464, 6.661, 23.555], [6.466, 10.772, 20.219], [3.128, 1.72, 19.145], [3.22, 8.072, 23.065], [8.453, 2.785, 25.03], [4.967, 8.034, 25.023], [10.212, 5.551, 23.275], [3.363, 2.542, 20.96], [4.96, 1.414, 23.55], [3.991, 0.842, 17.248], [1.507, 6.969, 21.429], [2.854, 9.642, 18.058], [2.446, 4.292, 20.231], [1.469, 8.031, 25.022], [1.971, 1.444, 17.025], [3.212, 5.545, 23.265], [10.211, 9.33, 24.655], [6.474, 5.452, 20.053], [8.615, 4.965, 14.724], [1.462, 10.472, 25.081], [9.797, 5.105, 16.48], [8.627, 9.01, 17.899], [5.035, 1.322, 21.377], [3.208, 10.797, 23.261], [1.459, 1.413, 23.555], [3.21, 4.077, 24.658], [0.36, 3.52, 16.244], [6.713, 8.076, 23.065], [7.06, 10.743, 14.935], [10.454, 5.736, 20.267], [2.325, 1.116, 14.203], [7.148, 7.124, 14.691], [2.033, 3.62, 17.925], [5.241, 9.084, 20.578], [9.584, 1.228, 11.518], [6.005, 4.008, 17.057], [5.077, 0.828, 13.387], [1.466, 9.072, 15.402], [10.521, 10.025, 17.662], [4.978, 2.177, 16.143], [0.35, 1.18, 15.352], [4.899, 7.229, 14.356], [9.539, 9.63, 14.72], [3.756, 2.742, 13.813], [8.73, 2.16, 18.065], [1.739, 9.471, 20.491], [8.52, 1.527, 16.047], [3.39, 9.542, 14.127], [5.135, 8.395, 17.704], [7.373, 8.788, 16.359], [6.728, 2.58, 19.283], [3.417, 7.156, 19.291], [10.051, 7.339, 16.086], [9.991, 7.955, 19.305], [5.388, 10.681, 18.513], [7.042, 8.941, 13.367], [4.743, 9.91, 15.975], [1.552, 7.839, 17.569]]}, "notes_on_the_results": {"known_limit": "Where our DFT code holds a lanthanide's 4f shell in the core, it uses pslibrary's PAW files with an added f projector. That projector was set by agreement with VASP, so a repeat in VASP isn't wholly independent. "}, "run_times": ["melt and quench of 2 cells with the learned potential PET-MAD, 64 runs (174 atoms): 3,325 to 5,804 s each on 4 vCPUs (AMD EPYC, Intel Xeon).", "r²SCAN relaxation in our DFT code, 128 runs (174 atoms): 193 to 1,130 s each on 16 vCPUs (AMD EPYC, Intel Xeon).", "HSE06 single point in our DFT code, 4 runs (174 atoms): 570 to 1,102 s each on 16 vCPUs (AMD EPYC, Intel Xeon)."]}